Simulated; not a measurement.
{"formula": "Pb6O(BO3)3F", "space_group": "Pbcm", "property": "orbital make-up of the electronic states", "method": {"name": "r²SCAN, with Löwdin's projections of the states", "program": "our DFT code", "known_error": "In our tests on 61 crystals, our DFT code and VASP agreed within 0.05 eV on a centre and 1 point on a share nine times in ten, but another choice of orbitals often changes a share by 10 to 60% of itself, and typically moves a centre by 0.1 eV, or by 0.3 for an early metal's d and 0.7 for a metal's p."}, "notes": ["Our DFT code projects the states on free atoms' orbitals, made orthogonal by Löwdin's method, and our own script averages over energy, so counts and shares are approximate.", "A shell's centre is the mean energy of the middle 80% of its filled states, over all its element's atoms, and its marks are the means around their 10% and 90% points. Its count includes its share of the bonds, so a formally empty shell has one too.", "What a shell has below the lowest energy that is counted, as in the 2s bands of N, O and F, is left out, so its count can be short.", "Energies are from the valence-band top, and states are counted down to −12 eV, or −17 for Pb 6s. A shell may have gaps between its marks, so its centre is a mean and needn't be a level. Weight in a distant band can pull a mark far out, and the centre too.", "The shares of the highest filled and the lowest empty state are means over any states that are degenerate with them. Those within 0.3 eV can differ, since a flatter band nearby can outweigh that state.", "The rest of the states lies in shells that aren't named, such as most elements' outer s, or in no orbital, as between the atoms.", "These states are calculated without spin–orbit coupling, which would split Pb 6p.", "The remaining notes are on the crystal's structure and ground state.", "The gap in r²SCAN is typically 20 to 30% too narrow, by our tests.", "With spin–orbit coupling a gap in r²SCAN is usually too narrow, so it needn't be nearer the real one than the gap without."], "caution": "The crystal's structure or ground state is in some doubt; see the notes after the results.", "structure": {"cell": {"a": 6.888, "b": 17.216, "c": 11.132}, "sites": [["Pb", "4d", 0.0702, 0.0297, 0.25], ["Pb", "4d", 0.4151, 0.4366, 0.25], ["Pb", "8e", 0.0103, 0.1645, 0.5894], ["Pb", "8e", 0.4678, 0.6551, 0.0624], ["B", "4d", 0.3069, 0.2263, 0.25], ["B", "8e", 0.2779, 0.0053, 0.5032], ["O", "4d", 0.085, 0.4107, 0.25], ["O", "4d", 0.4065, 0.1537, 0.25], ["O", "8e", 0.2302, 0.5349, 0.5984], ["O", "8e", 0.2785, 0.0859, 0.5066], ["O", "8e", 0.2716, 0.2421, 0.6402], ["O", "8e", 0.3279, 0.5333, 0.1081], ["F", "4d", 0.1568, 0.7725, 0.25]], "relaxed_in": "r²SCAN", "starting_structure": "a calculated one from the Materials Project"}, "values": {"filled_shells": {"Pb 6s": {"electrons_per_atom": 1.8, "centre_eV": -5.49, "lower_mark_eV": -7.8, "upper_mark_eV": -0.6}, "Pb 6p": {"electrons_per_atom": 1.0, "centre_eV": -2.81, "lower_mark_eV": -5.7, "upper_mark_eV": -0.7}, "B 2p": {"electrons_per_atom": 1.0, "centre_eV": -4.42, "lower_mark_eV": -6.4, "upper_mark_eV": -2.7}, "O 2p": {"electrons_per_atom": 4.9, "centre_eV": -2.86, "lower_mark_eV": -6.2, "upper_mark_eV": -0.7}, "F 2p": {"electrons_per_atom": 5.6, "centre_eV": -2.78, "lower_mark_eV": -4.3, "upper_mark_eV": -1.7}}, "shares_within_0.3_eV_of_the_valence_band_top_percent": {"O 2p": 61, "Pb 6s": 24, "Pb 6p": 10, "F 2p": 3, "the rest": 2}, "shares_within_0.3_eV_of_the_conduction_band_bottom_percent": {"Pb 6p": 72, "O 2p": 8, "Pb 6s": 5, "B 2p": 1, "the rest": 14}, "shares_of_the_highest_filled_state_percent": {"O 2p": 60, "Pb 6s": 25, "Pb 6p": 8, "F 2p": 5, "B 2p": 1, "the rest": 1}, "shares_of_the_lowest_empty_state_percent": {"Pb 6p": 68, "Pb 6s": 11, "O 2p": 5, "F 2p": 1, "the rest": 15}}, "ground_state": {"method": "r²SCAN", "program": "our DFT code", "energy_above_hull_meV_per_atom": 2, "magnetic_order": "none"}, "notes_on_the_results": {"notes": ["The remaining notes are on the crystal's structure and ground state.", "The ground state's band edges weren't searched for again with spin–orbit coupling, so its gap with that may be too wide."]}, "run_times": {"this_property": ["Our DFT code, r²SCAN single point with density of states (80 atoms, 36 k-points, 160-point k-mesh for the density of states): 13 min on 16 vCPUs (Intel Xeon)."]}}